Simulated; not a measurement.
{"material": "amorphous As₁₇Sb₁₃Se₄₄Te₂₆", "nominal_atomic_percent": {"As": 17.0, "Sb": 13.0, "Se": 44.0, "Te": 26.0}, "how_its_cells_were_made": "A learned potential (a NEP) cooled 6 melts of about 100 atoms (starting temperature 1200 K) at 0.7 K/ps, under 0.3 GPa, and another, PET-MAD, annealed them. VASP, in r²SCAN+rVV10 without spin, then relaxed each glass's atoms and volume at 0 K. The melts were cooled under a load, which was chosen to bring six trial glasses near their measured densities. So fast a quench leaves more disorder than a real glass has, and the composition may really crystallise or unmix.", "cell": "Number 2 of 6. One cell's values scatter about the glass's.", "atoms_in_the_cell": {"As": 17, "Sb": 13, "Se": 44, "Te": 26}, "structure": {"method": "A learned potential's quench, last relaxed in r²SCAN+rVV10 by our DFT code.", "cubic_cell_side_angstrom": 14.675, "positions_angstrom": {"As": [[6.68, 8.63, 7.59], [13.12, 4.23, 9.96], [10.95, 9.78, 1.22], [14.34, 9.1, 0.07], [11.93, 3.57, 4.86], [10.09, 2.53, 7.58], [9.14, 14.22, 5.87], [0.07, 7.38, 5.48], [5.28, 11.74, 11.76], [3.14, 2.59, 11.74], [3.55, 1.58, 6.34], [14.56, 9.04, 8.34], [1.21, 6.34, 12.86], [4.67, 9.83, 10.26], [5.36, 8.27, 2.02], [9.07, 5.91, 11.17], [6.37, 4.76, 2.66]], "Sb": [[10.57, 8.62, 7.2], [10.67, 3.6, 13.56], [6.11, 14.03, 2.23], [3.09, 0.7, 0.28], [12.35, 7.07, 12.63], [9.13, 0.24, 0.34], [4.23, 6.57, 5.3], [1.31, 12.2, 1.48], [0.61, 1.33, 9.37], [5.53, 13.2, 7.73], [7.23, 2.1, 11.89], [4.74, 5.12, 14.17], [9.59, 6.56, 4.31]], "Se": [[4.24, 10.85, 8.14], [4.73, 0.95, 12.59], [9.76, 2.55, 5.18], [2.61, 3.64, 13.91], [11.59, 5.69, 5.9], [1.28, 8.26, 3.63], [3.19, 12.97, 11.53], [0.18, 6.74, 0.39], [10.06, 11.91, 2.06], [8.24, 3.97, 8.18], [9.37, 0.29, 8.17], [1.9, 9.91, 0.32], [13.51, 9.4, 6.24], [9.57, 6.06, 13.56], [9.79, 3.55, 11.07], [13.48, 12.71, 9.02], [14.62, 12.83, 14.02], [4.98, 1.63, 1.75], [3.48, 0.79, 8.6], [1.63, 7.69, 7.31], [4.95, 6.96, 7.79], [13.23, 4.43, 12.41], [12.59, 1.9, 9.64], [7.02, 13.55, 14.46], [8.29, 0.61, 2.85], [0.26, 11.75, 5.02], [3.14, 3.97, 6.83], [7.34, 6.91, 1.92], [8.5, 7.07, 7.58], [1.46, 0.61, 2.6], [8.11, 2.64, 14.39], [9.89, 9.1, 4.73], [14.66, 7.93, 11.49], [0.82, 3.96, 9.47], [13.09, 0.34, 5.97], [6.36, 5.13, 5.03], [3.69, 12.84, 0.62], [6.93, 9.04, 9.95], [11.28, 3.9, 2.46], [1.18, 1.1, 11.91], [5.25, 8.93, 4.38], [11.07, 7.15, 10.38], [13.19, 9.68, 2.15], [4.08, 5.27, 2.21]], "Te": [[2.62, 10.38, 4.52], [5.91, 4.5, 11.3], [11.61, 13.01, 5.85], [11.5, 6.41, 2.18], [6.88, 13.13, 10.29], [9.86, 14.23, 11.9], [12.89, 14.43, 0.33], [11.61, 10.33, 13.38], [6.18, 1.44, 6.1], [1.59, 11.01, 11.37], [6.08, 2.66, 8.72], [9.02, 11.01, 12.55], [14.24, 2.24, 2.15], [9.84, 11.09, 8.35], [11.95, 13.34, 2.96], [1.13, 11.58, 8.66], [0.66, 4.46, 3.44], [1.25, 14.06, 5.31], [0.67, 3.83, 6.14], [12.19, 10.68, 9.96], [6.79, 10.38, 1.31], [7.77, 11.96, 6.19], [3.87, 13.16, 5.01], [7.34, 9.1, 13.55], [12.26, 0.79, 12.38], [3.61, 7.47, 13.05]]}}, "density": {"method": "The volume that VASP's r²SCAN+rVV10 gave after the learned potential's quench.", "known_error": "It was about 4% under the measured density in 32 chalcogenide glasses and films.", "g_per_cm3": 5.07}, "thermal_conductivity": {"method": "Calculated by the harmonic theory of Allen and Feldman, in r²SCAN+rVV10 without spin, by our plane-wave PAW DFT code. That relaxed the cell's atoms again at its volume, to 0.003 eV/Å, and found its force constants by perturbation theory, at 300 eV and Γ. They were interpolated to 4×4×4 wavevectors. The long-ranged forces of the Born charges are left out in this cell, where the filled and empty levels at that k-point, which may be a defect's, lie within 0.5 eV, and the levels there are smeared by 0.05 eV. A mode's diffusivity sums its couplings to the others by the heat flux, and we gave that sum's delta function a Gaussian's standard deviation of 0.32 meV, which is four spacings of the lower half of the modes. The modes have Bose–Einstein statistics, and the structure is frozen at every temperature. Anharmonicity, the long free paths of sound waves, any electrons' heat and a film's interfaces are left out.", "known_error": "It usually reads low, and it failed its check on changes. For about 35 chalcogenide glasses and films at room temperature, it gave a median of about 0.75 of the measured value, and 0.6 to 1.15 for eight in ten. Most bulk selenides read about 0.7, as did Ge₂Sb₂Te₅, the best-measured film, while one laboratory's films and two Te-rich glasses mostly read high. It followed the changes among bulk Ge–Ga–Se glasses, but among like tellurides it did worse than assuming none. Other temperatures are unchecked, and many such glasses soften or crystallise below 600 K.", "cautions": ["Some of these results are doubtful; see the notes after them."], "at_300_k_w_per_m_k": 0.158, "along_x_y_and_z_at_300_k_w_per_m_k": [0.164, 0.143, 0.168], "by_temperature_w_per_m_k": {"100 K": 0.148, "150 K": 0.154, "200 K": 0.157, "250 K": 0.158, "300 K": 0.158, "400 K": 0.159, "500 K": 0.159, "600 K": 0.16}, "notes_on_the_results": {"cautions": ["In this cell, some interpolated modes away from Γ are imaginary, and are left out."]}}, "run_times": ["r²SCAN+rVV10 relaxation, perturbation theory and Allen–Feldman sums in our DFT code (100 atoms): 1,138 s on 16 vCPUs (AMD EPYC)."]}